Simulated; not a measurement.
{"step": "SiFI2* → SiFI* + I*", "face": "CoSi₂(110)", "about": "Part of a network of reactions for the thermal atomic layer deposition of CoSi2 on itself. The slab was cut from the crystal at rev-vdW-DF2's lattice (a = 5.349 Å), and is 7.6 Å thick, with its lowest 60% of atoms held and Co and Si outermost. In rev-vdW-DF2 its surface energy is 16% above that of the lowest face that was tried, (111), at chemical potentials midway between those of the film's equilibria with its two neighbouring solids. In rev-vdW-DF2's tests of this slab with Cl, CO and an adatom, a finer k-mesh than the energies' moved an energy of adsorption by up to 0.03 eV (1.8%), a wider cell (where the site was the same) by 0.02 eV (1.3%), and more held layers by 0.03 eV (1.8%), where the percentages are of those energies' mean size.", "method": "Plane-wave PAW DFT in our DFT code. rev-vdW-DF2 made the structures and vibrations, from starts that learned potentials proposed, and r²SCAN+rVV10, optB88-vdW and RPBE are single points on those structures. optB88-vdW is close kin to rev-vdW-DF2, so their agreement shows little, and RPBE has no dispersion, so it binds large fragments too weakly. A star marks what is adsorbed. Each fragment is alone in its cell on a clean face, where a film that grows is crowded and rough. Energies are electronic, with no zero-point energy unless they say so. The slab is Co30Si60, with its lowest 54 atoms held, in a cell of 1.21 nm² by 25 Å, with a dipole correction. Its k-mesh is 2×2 shifted for structures and 3×3 shifted for energies, which are extrapolated from a Gaussian smearing of 0.2 eV. Each energy had a search for lower electronic states. rev-vdW-DF2's also tested for a magnet, and the other methods have spin only where it found one. Wavenumbers are with the slab held still, so by the reduced mass the stretch of a bond to one of its atoms is too low, by up to about half where that atom is much the lighter. Reactants and products are each at their lowest found, and apart, from runs that aren't among those timed here. Atoms count as bonded within 1.22 times the sum of their covalent radii plus 0.1 Å, and hollows of different stacking aren't told apart.", "search": "The learned potential PET-MAD began 18 scans and 40 guesses with the bonds half made, and refined the lowest, which it also tried at 24 other places. Another learned potential climbed from 32 copies of the lowest tops. DFT tried 3 of the lowest paths, and a lower one may exist. Moves between sites and conformers are taken to be faster than the step. One calculator jumped between all these structures, which is the likely cause of any warning on its trajectory's energy.", "known_errors": ["Against 15 barriers of small molecules on Ru, Rh, Ir and NiAl, derived from measurements (three are those of functionals that match molecular beams, one of them RPBE), the mean absolute error was 0.41 eV (46% of the mean size) in rev-vdW-DF2, 0.50 (55%) in r²SCAN+rVV10, 0.35 (39%) in optB88-vdW and 0.16 (18%) in RPBE. On average rev-vdW-DF2 put the 7 from the gas 0.56 eV (77%) too low, the 5 splittings on the surface 0.29 eV (31%) too low and the 3 recombinations 0.28 eV (22%) too high. In rev-vdW-DF2, 29 differences between them of over 0.2 eV (0.87 on average) were 58% off, and 86% had the right sign. So rev-vdW-DF2 missed our pass mark (0.2 eV and 25%, with differences under 50% off and 85% right in sign). RPBE met it. Trends between faces are barely tested. No measured case had a halogen, a precursor or a large ligand, or was on Mo or a silicide.", "A random 162 steps were searched again on PET-MAD alone, about three times as hard and from another seed. In rev-vdW-DF2 its top was over 0.1 eV lower (about 14% of a typical barrier) in 24, and that much higher in 11. Only 10 of the lower ones were converged saddles that lead to the products, and those were at most 0.5 eV lower.", "As a test of the program alone, VASP made r²SCAN+rVV10 single points on the same structures for 1099 steps of smaller fragments without spin. Its barriers differed from our DFT code's by a mean 0.004 eV (0.6% of their mean size), and by at most 0.03."], "outcome": "The top is a saddle that was converged on DFT's forces, with a negative curvature along its mode. DFT relaxations from its two sides gave the structures before and after it. Those could stop at 0.05 eV/Å, so either may be a shelf and no true minimum.", "top_above_the_reactants_eV": {"rev-vdW-DF2": 0.11, "r²SCAN+rVV10": 0.03, "optB88-vdW": 0.11, "RPBE": 0.04, "range": "0.08 eV, of values near zero (0.08 eV without RPBE)"}, "reaction_energy_eV": {"rev-vdW-DF2": -0.18, "r²SCAN+rVV10": -0.32, "optB88-vdW": -0.13, "RPBE": -0.18, "range": "0.19 eV, 94% of their mean size (0.19 eV without RPBE)", "signs": "agree"}, "rates": {"about": "By transition-state theory, at kT/h over the highest in free energy of the top and the two sides, with no tunnelling, diffusion or count of equivalent paths. Where two fragments meet, a constant is per site, and is to be multiplied by both coverages. The adsorbate's atoms vibrate harmonically on a rigid slab, with imaginary modes and those under 50 cm⁻¹ raised to that, which understates the entropy of what is loosely bound.", "°C": [200, 300, 400], "forward": {"rev-vdW-DF2_zero_point_change_to_the_top_eV": 0.0, "rev-vdW-DF2_prefactor_over_the_top_at_300_°C_per_s": "3.1e+12", "log10_rate_constant_per_s": {"rev-vdW-DF2": [11.4, 11.6, 11.7], "r²SCAN+rVV10": [12.2, 12.3, 12.3], "optB88-vdW": [11.3, 11.5, 11.7], "RPBE": [12.1, 12.2, 12.2], "range": [0.9, 0.8, 0.6], "range_without_RPBE": [0.9, 0.8, 0.6]}}, "backward": {"rev-vdW-DF2_zero_point_change_to_the_top_eV": 0.0, "rev-vdW-DF2_prefactor_over_the_top_at_300_°C_per_s": "2.0e+12", "log10_rate_constant_per_s": {"rev-vdW-DF2": [9.2, 9.8, 10.1], "r²SCAN+rVV10": [8.6, 9.3, 9.7], "optB88-vdW": [9.8, 10.2, 10.5], "RPBE": [9.9, 10.3, 10.6], "range": [1.3, 1.0, 0.9], "range_without_RPBE": [1.2, 0.9, 0.8]}}}, "in_rev-vdW-DF2": {"apart": {"SiFI2*": "Si to 1 Co and 1 Si; I to 1 Co", "SiFI*": "Si to 1 Co and 1 Si; I to 1 Co", "I*": "I to 1 Co and 1 Si"}, "along_the_path": {"before": {"eV_against_the_top_on_the_structures_mesh": -0.05, "parting_Si2–I4_Å": 2.74, "bonded": "Si to 1 Co; I to 1 Co"}, "top": {"eV_against_the_top_on_the_structures_mesh": 0.0, "parting_Si2–I4_Å": 3.54, "bonded": "Si to 1 Co; I to 1 Co and 1 Si"}, "after": {"eV_against_the_top_on_the_structures_mesh": -0.16, "parting_Si2–I4_Å": 4.44, "bonded": "Si to 1 Co and 1 Si; I to 1 Co and 1 Si"}}, "at_the_top": {"bonds_to_the_slab_Å": {"Si2–Co(s)": [2.12], "I4–Co(s)": [2.65], "I4–Si(s)": [2.73]}, "own_bonds_Å": {"F1–Si2": 1.61, "Si2–I3": 2.46}, "bader_charge_e": -0.09, "bader_charges_e": {"F1": -0.86, "Si2": 1.51, "I3": -0.45, "I4": -0.29}, "work_function_eV": {"clean": 5.09, "with_it": 5.06}, "d_band_centre_of_the_bonded_atoms_when_clean_eV": -1.17, "largest_move_of_a_slab_atom_Å": 0.17, "wavenumbers_cm-1": "12i 16 26 46 54 70 109 177 185 207 425 825", "structure_Å": "F1 0.00 0.00 3.17; Si2 0.89 0.91 2.18; I3 2.42 2.03 3.76; I4 -1.57 3.47 2.23; Co(s) 0.86 0.88 0.05; Co(s) -0.44 4.45 0.04; Si(s) -0.93 2.20 -0.11"}}, "run_times": ["a search for a fragment's poses with the learned potential PET-MAD (94 atoms): 672 s on 16 vCPUs (AMD EPYC).", "a search for a step's saddles with the learned potential PET-MAD (94 atoms): 1,160 s on 16 vCPUs (AMD EPYC).", "rev-vdW-DF2 search for a saddle and its ends in our DFT code, with the learned potential PET-MAD choosing the steps, 2 runs (94 atoms): 543 to 1,110 s each on 16 vCPUs (AMD EPYC).", "rev-vdW-DF2 relaxation of a slab in our DFT code (90 atoms): 25 s on 16 vCPUs (AMD EPYC).", "rev-vdW-DF2 single point on a slab in our DFT code, with a search for lower electronic states, 3 runs (90 to 94 atoms): 59 to 750 s each on 16 vCPUs (AMD EPYC, Intel Xeon).", "r²SCAN+rVV10 single point on a slab in our DFT code, with a search for lower electronic states, 2 runs (90 to 94 atoms): 132 to 598 s each on 16 vCPUs (AMD EPYC, Intel Xeon).", "optB88-vdW single point on a slab in our DFT code, with a search for lower electronic states, 2 runs (90 to 94 atoms): 89 to 154 s each on 16 vCPUs (Intel Xeon).", "RPBE single point on a slab in our DFT code, with a search for lower electronic states, 2 runs (90 to 94 atoms): 38 to 116 s each on 16 vCPUs (AMD EPYC, Intel Xeon).", "searches for saddles and their ends with a learned potential, and not DFT (94 atoms): 13 s on one shared H100.", "rev-vdW-DF2 force constants of an adsorbate by finite differences in our DFT code (94 atoms): 1,144 s on 16 vCPUs (Intel Xeon)."]}